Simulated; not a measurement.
{"property": "adsorption energy", "adsorbate": "SOCl2", "adsorbate_name": "thionyl chloride", "adsorbate_formula": "Cl2OS", "surface": "bare Cu(111)", "series": ["Adsorption of chlorinating gases on bare Cu(111), changing the gas", "Adsorption of compounds of S on bare Cu(111), changing the ligands", "Adsorption of SOCl2 on the close-packed faces of bare metals, changing the metal", "Adsorption of SOCl2 on the metals, nitrides and oxides that meet in selective deposition, changing the surface"], "definition": "The energy of the slab with one adsorbate, less those of the relaxed clean slab and the free adsorbate, so that a negative one means binding. It has no zero-point, thermal or spin–orbit term.", "method": "Plane-wave PAW DFT, with a dipole correction and Gaussian smearing of 0.2 eV, extrapolated to none. r²SCAN+rVV10 relaxed the slabs at a cutoff of 570 eV with a shifted 2×2 mesh, and their energies are single points with a shifted 4×4 mesh. rev-vdW-DF2 and vdW-DF2 each relaxed the lowest structure and its references again, with no search of its own (so a looser form may be lower in it) and with the slab scaled to its own lattice, at 510 eV (570 for vdW-DF2). The free adsorbate is in a box, at Γ with 0.01 eV of smearing. The DFT code's cutoffs are the middle of a smooth edge, and its single points have its search for lower electronic states. The slab's runs have no spin.", "slab": "The slab was cut from the bulk crystal, with 4 atomic layers. The lowest 2 are held at the bulk's places. Its cell has 64 Cu, and one adsorbate on one side, which is 1.14 per nm².", "search": "The learned potential PET-MAD with D3 and another learned potential proposed poses from 208 starts and 48 further moves. DFT took a few steps in 17 trials, and went on to relax 6. The search was for the whole molecule, and didn't look for its reactions, whose products may lie much lower. Starts were put in contact, so a barrier may lie between the gas and a structure here.", "known_errors": "Against 21 measured energies of atoms, CH₃, CO and NO on late transition metals, most at a higher coverage than ours, r²SCAN+rVV10 failed our check. It missed them by 0.55 eV on average (23% of their mean), always binding too strongly, and changes between like cases by 0.14 eV (38%). The other methods' errors in the energies were 20% in rev-vdW-DF2, 8% in vdW-DF2 and 8% in RPBE. For CO and NO alone r²SCAN+rVV10's error was 51%, and it put CO on another site on 4 of 5 metals where it is measured on top. None of those adsorbates had Cl or S. Against the RPA on its own structures, on Cu, Ru, Mo and TiN, r²SCAN+rVV10 bound molecules more strongly by 0.42 eV on average (44%, in 38 cases), and atoms and radicals by 0.45 eV (12%, in 17). rev-vdW-DF2 did so by 21% and 13%. In 70 random cases, two searches that were at least as thorough as this one differed by over 0.05 eV in five (by up to 1.2 eV, or about 50%), and in a sixth only one of them found a minimum with the molecule whole. So a lower structure is missed in a few per cent or more. In 25 cases, 1.3 to 2 times the area moved the energy by 0.02 eV on average (1%), and 0.19 at most. On ten metallic faces two more held layers moved CO's and O's energies by 0.06 eV on average (2%), and by 0.13 at most.", "outcome": "No start stayed whole when DFT relaxed it, even one that began with no bond to the surface, so there is no value for the whole adsorbate. The rest is for the lowest product of those starts or of the same at other sites, which needn't be the lowest that there is.", "energy_of_that_product_eV": {"r²SCAN+rVV10": -4.45, "rev-vdW-DF2": -3.62, "vdW-DF2": -2.98}, "agreement": "The 3 functionals agree on the sign. They span 1.47 eV, or 33% of r²SCAN+rVV10's value.", "in_r²SCAN+rVV10": {"geometry": {"about": "A bond here is a distance within 0.4 Å of the sum of two covalent radii, or 0.3 Å with H.", "binding": "It is split into OS (bonded to the surface's Cu) and 2 × Cl (bonded to the surface's Cu). Within the adsorbate 2 S–Cl bonds opened.", "bonds_to_the_surface": {"adsorbate S (which had bonds to 2 Cl and 1 O) to surface Cu": {"ang": [2.23, 2.23], "bond_index_ICOBI": [0.35, 0.36]}, "adsorbate O (which had bonds to 1 S) to surface Cu": {"ang": [1.94], "bond_index_ICOBI": [0.23]}, "adsorbate Cl (which had bonds to 1 S) to surface Cu": {"ang": [2.33, 2.34, 2.35, 2.37, 2.37, 2.37], "bond_index_ICOBI": [0.18, 0.17, 0.17, 0.16, 0.16, 0.16]}}, "height_of_its_lowest_S_over_the_outermost_Cu_ang": 1.82, "its_most_changed_bonds_free_and_adsorbed_ang": {"S–O": [[1.437, 1.605]]}, "largest_move_in_the_slab_but_for_H_ang": {"Cu": 0.11}, "shortest_distance_to_its_periodic_images_ang": 3.85}, "rVV10's_term_within_the_whole_eV": -0.53, "bader_charges_e": {"net_on_the_adsorbate's_atoms": -1.74, "at_its_closest_bonds_before_and_after": {"adsorbate S (which had bonds to 2 Cl and 1 O)": [1.76, 0.41], "adsorbate O (which had bonds to 1 S)": [-1.23, -1.1], "adsorbate Cl (which had bonds to 1 S)": [-0.27, -0.53], "surface Cu": [-0.03, 0.11]}}, "dipole_of_the_free_adsorbate_debye": 1.26, "work_function_clean_and_covered_eV": [4.93, 5.41], "d_band_centre_of_the_clean_site_from_the_fermi_level_eV": {"Cu": -2.6}, "other_relaxed_structures": [{"binding": "It is split into ClOS (bonded to the surface's Cu) and Cl (bonded to the surface's Cu). Within the adsorbate 1 S–Cl bond opened.", "energy_from_the_same_zero_eV": -2.27}], "structure": {"about": "In Å, from the slab's nearest atom, with z along the outward normal.", "cell_ang": [[10.07, 0.0, 0.0], [-5.035, 8.721, 0.0], [0.0, 0.0, 27.0]], "adsorbate": ["S -1.75 -1.03 1.76", "O -0.32 -0.31 1.89", "Cl -5.07 -2.92 1.80", "Cl 1.22 -3.67 1.79"], "nearest_atoms_of_the_slab": ["Cu 0.00 0.00 0.00", "Cu -1.38 -2.28 -0.05", "Cu -2.63 -0.01 -0.01", "Cu -3.85 -2.22 -0.06", "Cu 1.21 -2.20 -0.03", "Cu 2.45 -4.45 -0.05", "Cu -0.09 -4.44 -0.02", "Cu -6.37 -2.17 -0.04", "Cu -5.09 -4.45 -0.02", "Cu -1.32 2.15 -0.10", "Cu 2.47 -0.01 -0.10", "Cu -5.12 0.00 -0.11", "Cu -2.58 -4.45 -0.11", "Cu 1.18 -6.61 -0.10", "Cu 1.21 2.15 -0.09", "Cu 1.20 -3.68 -2.09"]}}, "as_the_other_functionals_relaxed_it": {"rev-vdW-DF2": {"lattice_longer_by_percent": 1.3, "bond_from_its_S_to_Cu_ang": 2.25}, "vdW-DF2": {"lattice_longer_by_percent": 5.4, "bond_from_its_S_to_Cu_ang": 2.33}}, "orbital_levels_from_the_vacuum_eV": {"about": "An empty level within 1.2 eV of the vacuum is left out.", "r²SCAN+rVV10": {"free_adsorbate": {"highest_filled": -7.91, "lowest_empty": -3.48}}}, "runs_below": "They are those on the slab with its adsorbate, and any that ran out of memory. The references' had like inputs, and are left out with their warnings. The first steps were stopped after six on purpose, which the DFT code can call a failure.", "run_times": ["relaxations with a learned potential, and not DFT (68 atoms): 16 s on one shared H100.", "search for poses with the learned potential PET-MAD-S 1.6.0 and D3 (68 atoms): 1,127 s on 16 vCPUs (AMD EPYC).", "r²SCAN+rVV10 first steps from several poses in the DFT code, 5 runs (68 atoms): 329 to 558 s each on 8 vCPUs (AMD EPYC).", "r²SCAN+rVV10 relaxation, 6 runs (68 atoms): 126 to 775 s each on 8 vCPUs (AMD EPYC).", "r²SCAN+rVV10 single point, 2 runs (68 atoms): 299 to 643 s each on 16 vCPUs (AMD EPYC).", "rev-vdW-DF2 relaxation (68 atoms): 134 s on 8 vCPUs (AMD EPYC).", "rev-vdW-DF2 single point (68 atoms): 77 s on 16 vCPUs (AMD EPYC).", "vdW-DF2 relaxation (68 atoms): 179 s on 8 vCPUs (AMD EPYC).", "vdW-DF2 single point (68 atoms): 85 s on 16 vCPUs (AMD EPYC)."]}